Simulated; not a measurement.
{"formula": "KNa4Cl5", "space_group": "R-3m", "property": "spin–orbit splittings at the band edges", "method": {"name": "r²SCAN with spin–orbit coupling", "program": "dft", "known_error": "In our tests on 11 semiconductors with no atom heavier than tellurium, r²SCAN's split-off energies were typically 5% under the measured ones (in Carrier and Wei, arXiv:cond-mat/0403409), while its gaps are usually too narrow, and its spin splittings have had only one test against measurement (Sakano et al., arXiv:1205.3005)."}, "notes": ["The bands, and so the gap, were made self-consistent with spin–orbit coupling, with no atom moved.", "The crystal has an inversion, which with time reversal keeps every level twofold, so no band's spins are split.", "The remaining notes are on the crystal's structure and ground state.", "The gap of a halide in r²SCAN is typically 25 to 35% too narrow, by our tests."], "caution": "Some of these results are doubtful; see the notes after them.", "values": {"r²SCAN_gap_without_the_coupling_eV": 5.83, "r²SCAN_gap_with_the_coupling_eV": 5.8, "valence_top_at": "Γ", "conduction_bottom_at": "Γ", "valence_spin_splitting_meV": 0, "valence_spin_splitting_coefficient_α_eV_Å": 0, "conduction_spin_splitting_meV": 0, "conduction_spin_splitting_coefficient_α_eV_Å": 0}, "structure": {"cell": {"a": 4.048, "c": 50.071}, "sites": [["K", "3a", 0, 0, 0], ["Na", "6c", 0, 0, 0.1984], ["Na", "6c", 0, 0, 0.4046], ["Cl", "3b", 0, 0, 0.5], ["Cl", "6c", 0, 0, 0.1031], ["Cl", "6c", 0, 0, 0.2937]], "relaxed_in": "r²SCAN", "starting_structure": "a calculated one from the Materials Project"}, "ground_state": {"method": "r²SCAN", "program": "dft", "energy_above_hull_meV_per_atom": 12, "magnetic_order": "none"}, "notes_on_the_results": {"notes": ["Without the coupling, the valence edge at Γ has three levels within 38 meV. With it, the second pair of levels there lies 28 meV lower than the first, and the third 127 meV lower. The closest fit to one threefold level has a split-off energy of 109 meV. That doesn't count as a value, since without the coupling another level lies only 98 meV beyond them, and may be among those pairs.", "Without the coupling, the conduction edge isn't a threefold level that lies clear of the other bands, so it gets no split-off energy."]}, "run_times": {"this_property": ["r²SCAN+SOC single point with band energies (10 atoms, 49 k-points, with a search for the band edges over many further k-points): 8 s on 16 vCPUs (Intel Xeon)."]}}